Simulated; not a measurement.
{"formula": "TlCu4F7", "space_group": "Immm", "property": "band gap", "method": {"name": "HSE06, without phonons or spin–orbit coupling", "program": "dft", "known_error": "In our tests HSE06 and r²SCAN disagreed on which magnets are half-metals, as on Co₂MnSi and Co₂FeSi, and we have no test of one spin's gap against measurement."}, "notes": ["HSE06 exaggerates a metal's splitting of the spins, and can make a half-metal of one that really has no such gap, or no moments.", "The calculation keeps the crystal's symmetry, so it could miss a gap that needs orbitals or charges to order, or atoms to pair.", "The remaining notes are on the crystal's structure and ground state.", "Without a U, r²SCAN can turn an insulating oxide or halide with moments into a metal.", "r²SCAN can give a metal moments that are too large, or that the real one lacks, and can choose the wrong order."], "caution": "The crystal's structure or ground state is in some doubt; see the notes after the results.", "structure": {"cell": {"a": 4.143, "b": 4.813, "c": 16.073}, "sites": [["Tl", "2a", 0, 0, 0], ["Cu", "4i", 0, 0, 0.3815], ["Cu", "4j", 0.5, 0, 0.2421], ["F", "2c", 0.5, 0.5, 0], ["F", "4i", 0, 0, 0.2555], ["F", "4j", 0.5, 0, 0.1234], ["F", "4j", 0.5, 0, 0.3648]], "relaxed_in": "r²SCAN", "starting_structure": "a calculated one from the Alexandria database"}, "values": {"band_gap_eV": 0.0, "gap_of_one_spin_eV": 4.17, "sizes_of_the_largest_moments_within_atomic_spheres_μB": {"Cu": 0.46}}, "ground_state": {"method": "r²SCAN", "program": "dft", "energy_above_hull_meV_per_atom": 99, "band_gap_eV": 0.0, "band_gap_with_spin_orbit_eV": 0.0, "magnetic_order": "ferromagnetic", "kind_of_order_is_decided_in_this_method": false}, "notes_on_the_results": {"notes": ["It is a half-metal in HSE06: the majority spin has a gap of 4.17 eV, with the Fermi level about 2.4 eV above the gap's lower edge.", "In r²SCAN it is a half-metal too.", "The remaining notes are on the crystal's structure and ground state.", "The crystal's relaxation began in space group Imm2 with 12 atoms in the primitive cell, and ended within 0.03 Å of the higher symmetry of space group Immm.", "The magnetic order is undecided, since the lowest states are too close to rank with confidence."]}, "run_times": {"this_property": ["HSE06 single point with band energies, 2 runs (12 atoms, 144 k-points, bands at 11 k-points, spin-polarised): 2.6 to 3.1 min each on 16 vCPUs (Intel Xeon).", "PBEsol+U single point, 2 runs (12 atoms, 15 k-points, spin-polarised): 11 to 12 s each on 4 vCPUs (Intel Xeon).", "PBEsol+U search for the lowest filling of the orbitals (12 atoms, 15 k-points, spin-polarised, light settings): 52 s on 4 vCPUs (Intel Xeon).", "Together these used 96 vCPU-minutes."]}}